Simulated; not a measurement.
{"formula": "RbBiF6", "space_group": "R-3", "property": "dielectric response", "method": {"name": "r²SCAN perturbation theory, at 0 K", "program": "dft", "known_error": "In our tests of r²SCAN on salts of Pb or Bi, without spin–orbit coupling, the static permittivity was typically 17% from the measured one and up to 68% (12 crystals), and no electronic permittivity under 10 was compared with a measurement."}, "notes": ["The indices and the reflectance, at normal incidence, hold well below the gap and above the vibrations, and the polarisability is by Clausius and Mossotti's relation. A single permittivity is a mean over directions, and the single index and the reflectance follow from the mean electronic permittivity. The principal indices are listed lowest first, and the birefringence is their spread.", "Tensors have x along a and y in the plane of a and b, and a Born tensor is that of the atom at its site's listed position, with a row for each direction of the field.", "The listed frequencies are harmonic, at Γ and transverse, with each degenerate set given once. Stability away from Γ wasn't calculated.", "The remaining notes are on the crystal's structure and ground state.", "The gap of a halide in r²SCAN is typically 25 to 35% too narrow, by our tests."], "structure": {"cell": {"a": 7.713, "c": 7.796}, "sites": [["Rb", "3a", 0, 0, 0], ["Bi", "3b", 0, 0, 0.5], ["F", "18f", 0.0551, 0.2301, 0.6543]], "relaxed_in": "r²SCAN", "starting_structure": "a calculated one from the Materials Project"}, "values": {"static_permittivity": 5.41, "electronic_permittivity": 2.22, "ionic_permittivity": 3.19, "refractive_index": 1.49, "principal_refractive_indices": [1.483, 1.483, 1.501], "birefringence": 0.019, "reflectance_below_the_gap": 0.039, "electronic_polarisability_Å3_per_formula_unit": 9.22, "static_permittivity_tensor": [[5.35, 0, 0], [0, 5.35, 0], [0, 0, 5.51]], "electronic_permittivity_tensor": [[2.2, 0, 0], [0, 2.2, 0], [0, 0, 2.25]], "born_charges_e": [{"site": "Rb", "mean": 1.3, "tensor": [[1.31, -0.06, 0], [0.06, 1.31, 0], [0, 0, 1.27]]}, {"site": "Bi", "mean": 3.87, "tensor": [[3.81, 0.11, 0], [-0.11, 3.81, 0], [0, 0, 4.0]]}, {"site": "F", "mean": -0.86, "tensor": [[-0.66, 0.09, 0.1], [0.11, -1.05, -0.28], [0.07, -0.26, -0.88]]}], "infrared_active_frequencies_cm-1": [74, 78, 146, 156, 189, 216, 543, 548], "permittivity_that_each_adds": [1.2, 0.71, 0.0, 0.04, 0.68, 0.28, 0.18, 0.09], "other_optical_frequencies_cm-1": [92, 92, 216, 237, 512, 553], "highest_polar_longitudinal_frequency_cm-1": 582}, "ground_state": {"method": "r²SCAN", "program": "dft", "energy_above_hull_meV_per_atom": 0, "magnetic_order": "none"}, "notes_on_the_results": {"notes": ["Of the 3.19 that the ions add to the mean permittivity, 1.20 comes from the vibration at 74 cm⁻¹ (kinetic energy 78% Rb and 13% Bi), 0.71 from that at 78 cm⁻¹ (78% Rb, 11% F and 10% Bi) and 0.68 from that at 189 cm⁻¹ (79% F and 21% Bi). The polar vibrations' mean frequency, weighted by what each adds and taken over inverse squares, is 94 cm⁻¹.", "The lowest optical vibration's kinetic energy is 78% Rb and 13% Bi, and the highest one's 100% F.", "The structure's symmetry forbids piezoelectricity."]}, "run_times": {"this_property": ["r²SCAN DFPT Γ-point phonons, permittivity and Born charges with their ground state (8 atoms, 81 k-points, further k-points of its own for the field's response): 15 s on 16 vCPUs (AMD EPYC)."]}}